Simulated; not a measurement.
{"formula": "Mn5FeCo6", "space_group": "Cmmm", "property": "magnetic moments under pressure", "method": {"name": "r²SCAN, from cells of slightly less and more volume with the shape and atoms relaxed, at 0 K", "program": "dft", "known_error": "In our tests of r²SCAN on three strongly magnetic metals, the net moment's fall with pressure was within 12% of the measured one in two of them, but three times too small in YFe₂, and in 29 crystals whose d ln m/d ln V was 1 or more, another meta-GGA found no magnetic order in half, and typically differed by a factor of two in the rest."}, "notes": ["r²SCAN can give V, Cr or Mn moments that are too large, or that the real metal lacks, and may then make it far too soft. In one test, on ten metals in which a third or more of the atoms were of those elements and had at least 1 μB, three bulk moduli were 24 to 43% below the measured ones, and the rest within 18%.", "The remaining notes are on the crystal's structure and ground state.", "r²SCAN puts the magnetic metals Cr, Fe and Co too low in energy beside many of their compounds, so one that has been made can seem unstable, most of all where that element is among its competing phases.", "r²SCAN can give a metal moments that are too large, or that the real one lacks, and can choose the wrong order.", "r²SCAN's large moments on Mn made several metals' volumes over 5% too large in our tests."], "values": {"log_moment_slope_with_log_volume": 0.27, "hydrostatic_bulk_modulus_GPa": 207}, "structure": {"cell": {"a": 4.019, "b": 12.05, "c": 5.68}, "sites": [["Mn", "2a", 0, 0, 0], ["Mn", "4i", 0, 0.3335, 0], ["Mn", "4j", 0, 0.3328, 0.5], ["Fe", "2d", 0, 0, 0.5], ["Co", "4l", 0, 0.5, 0.2531], ["Co", "8n", 0, 0.1656, 0.2513]], "relaxed_in": "r²SCAN", "starting_structure": "a calculated one from the Alexandria database"}, "ground_state": {"method": "r²SCAN", "program": "dft", "energy_above_hull_meV_per_atom": 60, "magnetic_order": "ferromagnetic"}, "notes_on_the_results": {"notes": ["With 2% less and more volume (steps of 0.02 in ln V), and the shape and atoms relaxed, in the same magnetic order, the pressure changes by +4.35 and −3.93 GPa, which is a bulk modulus of 207 GPa. Each 1% of volume changes a by 0.33%, b by 0.34% and c by 0.33%.", "The integral of the spin density's size, which is 2.34 μB per atom, changes by −0.52% when squeezed and by +0.54% when stretched, so d ln m/d ln V is 0.27. The net moment changes by −0.038 and +0.042 μB per formula unit."]}, "run_times": {"this_property": ["r²SCAN relaxation in a fixed cell, 6 runs (12 atoms, 576 k-points, spin-polarised): from 27 s (2 steps) to 41 s (4 steps) on 16 vCPUs (AMD EPYC), summing to 3.5 min."]}}